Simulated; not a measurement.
{"formula": "C6H14O9", "space_group": "C2/c", "property": "band gap under pressure", "method": {"name": "r²SCAN+rVV10, from cells of slightly less and more volume with the shape and atoms relaxed, at 0 K", "program": "dft", "known_error": "In our tests of r²SCAN on nine mostly stiff crystals without moments, the gap's dE/d ln V was on average 1.0 eV from the measured one and its dE/dP 7 meV per GPa, though a soft crystal's error per GPa can be many times that."}, "notes": ["Its molecules, chains or layers are only weakly bound to one another, so the modulus, and any slope per GPa, is rough.", "The remaining notes are on the crystal's structure and ground state.", "In a crystal of molecules, the gap in r²SCAN+rVV10 was typically 35 to 45% narrower than by G₀W₀ in our tests."], "caution": "Some of these results are doubtful; see the notes after them.", "structure": {"cell": {"a": 7.261, "b": 9.096, "c": 13.699, "beta": 92.72}, "sites": [["C", "8f", 0.057, 0.042, 0.401], ["C", "8f", 0.1437, 0.0137, 0.0777], ["C", "8f", 0.1838, 0.0455, 0.9715], ["H", "8f", 0.0279, 0.4967, 0.8321], ["H", "8f", 0.0669, 0.2643, 0.6692], ["H", "8f", 0.0814, 0.0114, 0.3257], ["H", "8f", 0.083, 0.1595, 0.4099], ["H", "8f", 0.1111, 0.3101, 0.2578], ["H", "8f", 0.1645, 0.1634, 0.9601], ["H", "8f", 0.1723, 0.4804, 0.04], ["O", "4e", 0, 0.3705, 0.25], ["O", "8f", 0.0607, 0.4075, 0.8717], ["O", "8f", 0.1543, 0.1839, 0.6872], ["O", "8f", 0.1995, 0.1341, 0.5904], ["O", "8f", 0.244, 0.106, 0.1453]], "relaxed_in": "r²SCAN+rVV10", "starting_structure": "a measured one from the Crystallography Open Database"}, "values": {"gap_slope_with_pressure_meV_per_GPa": 8.4, "gap_slope_with_log_volume_eV": -0.14, "least_direct_gap_slope_with_log_volume_eV": 0.39, "hydrostatic_bulk_modulus_GPa": 17.1}, "ground_state": {"method": "r²SCAN+rVV10", "program": "dft", "energy_above_hull_meV_per_atom": 511, "band_gap_eV": 5.28, "magnetic_order": "none"}, "notes_on_the_results": {"notes": ["With 2% less and more volume (steps of 0.02 in ln V), and the shape and atoms relaxed, the pressure changes by +0.37 and −0.31 GPa, which is a bulk modulus of 17.1 GPa. Each 1% of volume changes a by 0.24%, b by 0.21% and c by 0.57%, and the angles too.", "The r²SCAN+rVV10 gap changes by +2 meV when squeezed and by −4 meV when stretched, so dE/d ln V is −0.14 eV and dE/dP is 8.4 meV per GPa.", "The least direct gap changes by −8 meV when squeezed and by +7 meV when stretched, so its dE/d ln V is 0.39 eV and its dE/dP is −22.6 meV per GPa.", "A slope of under 1 eV in the volume is within the method's error, so even its sign is unsure.", "The remaining notes are on the crystal's structure and ground state.", "Its volume ends 5% smaller than in the measured structure from which it began. The calculation leaves out thermal and zero-point expansion."]}, "run_times": {"this_property": ["r²SCAN+rVV10 relaxation in a fixed cell, 9 runs (58 atoms, 100 k-points): from 24 s (1 step) to 77 s (7 steps) on 16 vCPUs (Intel Xeon), summing to 7.8 min.", "r²SCAN+rVV10 single point with band energies, 3 runs (58 atoms, 24 k-points, bands at 38 k-points): 17 to 19 s each on 16 vCPUs (Intel Xeon), summing to 54 s.", "Together these used 2.3 vCPU-hours."]}}